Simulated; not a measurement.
{"formula": "Sr(BrO3)2·H2O", "space_group": "C2/c", "property": "electric field gradients and quadrupole couplings", "method": {"name": "r²SCAN", "program": "dft", "known_error": "In our tests on 74 crystals, 83 quadrupole couplings of various elements lay typically 10% from the measured ones, and within 25% four times in five, though small ones can be far off."}, "notes": ["The gradients are for atoms at rest. Vzz is the tensor's principal value of largest size. A coupling is the size of eQVzz/h, for the isotope's tabulated quadrupole moment Q (Stone, IAEA, INDC(NDS)-0833, 2021). A site's number counts its element's sites in the structure's order.", "Our tests had no ²H. Where water or a CH₃, NH₃ or NH₄ group turns, a measured coupling is an average, and can be far smaller.", "The remaining notes are on the crystal's structure and ground state.", "The gap in r²SCAN is typically 20 to 30% too narrow, by our tests."], "values": {"sites": {"Sr": {"Vzz_1e21_V_per_m2": 6.1, "asymmetry": 0.43, "isotope": "87Sr", "quadrupole_coupling_size_MHz": 45.0, "highest_NQR_line_MHz": 7.38}, "H": {"Vzz_1e21_V_per_m2": 3.83, "asymmetry": 0.12, "isotope": "2H", "quadrupole_coupling_size_MHz": 0.265, "highest_NQR_line_MHz": 0.206}, "Br": {"Vzz_1e21_V_per_m2": -45.9, "asymmetry": 0.06, "Vzz_axis": "at 63° to its shortest bond (to O)", "isotope": "79Br", "quadrupole_coupling_size_MHz": 343, "highest_NQR_line_MHz": 172}, "O1": {"Vzz_1e21_V_per_m2": -14.6, "asymmetry": 0.79, "isotope": "17O", "quadrupole_coupling_size_MHz": 9.01, "highest_NQR_line_MHz": 2.47}, "O2": {"Vzz_1e21_V_per_m2": 19.2, "asymmetry": 0.1, "isotope": "17O", "quadrupole_coupling_size_MHz": 11.9, "highest_NQR_line_MHz": 3.56}, "O3": {"Vzz_1e21_V_per_m2": 19.6, "asymmetry": 0.12, "isotope": "17O", "quadrupole_coupling_size_MHz": 12.1, "highest_NQR_line_MHz": 3.63}, "O4": {"Vzz_1e21_V_per_m2": 19.8, "asymmetry": 0.08, "isotope": "17O", "quadrupole_coupling_size_MHz": 12.3, "highest_NQR_line_MHz": 3.67}}}, "structure": {"cell": {"a": 12.748, "b": 7.612, "c": 8.877, "beta": 132.76}, "sites": [["Sr", "4e", 0, 0.1512, 0.25], ["H", "8f", 0.0331, 0.2511, 0.8645], ["Br", "8f", 0.1931, 0.4748, 0.6978], ["O", "4e", 0, 0.8224, 0.25], ["O", "8f", 0.0953, 0.3407, 0.1051], ["O", "8f", 0.1415, 0.0456, 0.6217], ["O", "8f", 0.1893, 0.4121, 0.5143]], "relaxed_in": "r²SCAN", "starting_structure": "a calculated one from the Materials Project"}, "ground_state": {"method": "r²SCAN", "program": "dft", "energy_above_hull_meV_per_atom": 89, "magnetic_order": "none"}, "notes_on_the_results": {"notes": ["Among the atoms of Br, Vzz lies along 2 different directions.", "By Löwdin's projections, Br's p orbital along the axis of Vzz holds 1.36 electrons, and the two across it 0.94 each on average. These counts move charge from anions to cations, so they compare only between sites with like neighbours, and to about 0.03 electron. In our tests such counts followed large changes of a gradient, but not always those of about 10%."]}, "run_times": {"this_property": ["r²SCAN single point with electric field gradients (24 atoms, 5×5×5 k-mesh): 7 s on 16 vCPUs (AMD EPYC).", "r²SCAN single point (24 atoms, 5×5×5 k-mesh): 10 s on 16 vCPUs (AMD EPYC).", "Together these used 4.5 vCPU-minutes."]}}